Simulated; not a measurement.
{"formula": "Ag2InGaTe2Se2", "space_group": "C2", "property": "lattice thermal conductivity", "of": {"temperature_K": 300}, "method": {"name": "the phonons' Boltzmann equation with three-phonon, four-phonon and isotope scattering, and wave-like tunnelling between branches, on forces from r²SCAN+rVV10", "program": "The DFT code, phono3py 4.13 and FourPhonon 1.3, with our own scripts for the force constants", "known_error": "In our test of r²SCAN near 300 K on 7 crystals with such strongly damped phonons, it was typically a factor of 1.4 from the measured value, and mostly too low."}, "notes": ["In and Ga are ordered here on sites with like surroundings, over which a real sample may mix them at random. The conductivity is the ordered model's. Scattering by disorder is left out, so the disordered alloy's may be several times lower, above all where it mixes unlike masses.", "The conductivity is a mean over directions, for the perfect lattice as it is at 0 K, whether or not that survives to this temperature.", "The force constants were fitted to the forces in 178 randomly displaced supercells, with Born charges found by perturbation theory with r²SCAN.", "The strongest bonds set the cubic forces' share, which says little of a loosely held atom.", "The carriers' medians are weighted by the heat that each mode carries, and that of the free path needn't be the product of the other two. These medians follow whichever modes still carry the heat, so more scattering can raise them.", "Branches are counted from the lowest at each wavevector.", "The phonons' mesh has 1,386 wavevectors, and a listed mode's share of the heat is that of all its equivalent wavevectors together. The modes nearest Γ also stand for the longer waves that the mesh misses, so their shares, and those of the lowest frequencies, depend on the mesh. The four-phonon rates are sampled at random, so the lifetime and share of a mode that is scattered mostly that way can be far off.", "Tunnelling between branches is in the conductivity, and is left out of the shares of the heat and of the medians.", "The grains' walls are taken to scatter every phonon. The values by axis within one grain have the bulk crystal's tunnelling.", "An element's sites are numbered in the order in which the structure lists them.", "Wavevectors q are in the reciprocal axes of the conventional cell. After ≡ comes the shortest equivalent one.", "The values leave out spin–orbit coupling.", "The remaining notes are on the crystal's structure and ground state.", "r²SCAN+rVV10 puts Cu's and Ag's filled d levels too high, so such a compound's gap is typically 0.6 to 1.1 eV too narrow, and can close.", "With spin–orbit coupling a gap in r²SCAN+rVV10 is usually too narrow, so it needn't be nearer the real one than the gap without."], "caution": "Some of these results are doubtful; see the notes after them.", "values": {"conductivity_W_per_m_K": 0.58, "conductivity_by_axis_W_per_m_K": {"a": 0.64, "b": 0.48, "c": 0.59}, "principal_conductivities_W_per_m_K": [0.48, 0.58, 0.67], "isotopically_pure_conductivity_W_per_m_K": 0.58, "conductivity_in_100_nm_grains_W_per_m_K": 0.51, "conductivity_by_axis_within_one_100_nm_grain_W_per_m_K": {"a": 0.55, "b": 0.44, "c": 0.51}, "frequency_below_which_heat_is_carried_in_100_nm_grains_cm-1": {"50%": 34, "90%": 86}, "percent_of_heat_by_the_lowest_three_branches_in_100_nm_grains": 43, "lattice_thermal_diffusivity_mm2_per_s": 0.42, "isochoric_heat_capacity_MJ_per_m3_K": 1.39, "heat_carriers": {"median_free_path_nm": 5.6, "median_speed_km_per_s": 1.4, "median_lifetime_ps": 4.6, "percent_of_heat_capacity_that_carries_half_the_heat": 1.6}, "frequency_below_which_heat_is_carried_cm-1": {"50%": 29, "90%": 82}, "percent_of_heat_by_frequency_cm-1": {"0 to 20": 35, "20 to 40": 29, "40 to 60": 13, "60 to 80": 11, "80 to 100": 5, "100 to 120": 2, "over 120": 4}, "percent_of_heat_by_branch": {"1": 25, "2": 17, "3": 7, "4": 8, "5": 12, "6": 5, "7 to 24": 27}, "modes_that_carry_the_most_heat": [{"branch": 1, "at": "q = (7/99, 0, −1/11)", "equivalent_wavevectors": 2, "frequency_cm-1": 4, "speed_km_per_s": 2.1, "lifetime_ps": 51, "percent_of_heat": 2.5}, {"branch": 2, "at": "q = (1/9, 0, 0)", "equivalent_wavevectors": 2, "frequency_cm-1": 11, "speed_km_per_s": 1.8, "lifetime_ps": 54, "percent_of_heat": 2.1}, {"branch": 1, "at": "q = (1/9, 1/7, 0)", "equivalent_wavevectors": 4, "frequency_cm-1": 9, "speed_km_per_s": 1.4, "lifetime_ps": 54, "percent_of_heat": 2.0}, {"branch": 1, "at": "q = (7/99, 1/7, −1/11)", "equivalent_wavevectors": 4, "frequency_cm-1": 7, "speed_km_per_s": 1.4, "lifetime_ps": 48, "percent_of_heat": 1.5}, {"branch": 2, "at": "q = (7/99, 0, −1/11)", "equivalent_wavevectors": 2, "frequency_cm-1": 10, "speed_km_per_s": 1.7, "lifetime_ps": 51, "percent_of_heat": 1.5}, {"branch": 2, "at": "q = (7/99, 1/7, −1/11)", "equivalent_wavevectors": 4, "frequency_cm-1": 12, "speed_km_per_s": 1.9, "lifetime_ps": 23, "percent_of_heat": 1.3}, {"branch": 1, "at": "q = (2/11, 1/7, −1/11)", "equivalent_wavevectors": 4, "frequency_cm-1": 9, "speed_km_per_s": 1.5, "lifetime_ps": 30, "percent_of_heat": 1.2}, {"branch": 5, "at": "q = (2/11, 1/7, −1/11)", "equivalent_wavevectors": 4, "frequency_cm-1": 30, "speed_km_per_s": 3.1, "lifetime_ps": 6.9, "percent_of_heat": 1.2}], "heat_capacity_weighted_anharmonic_linewidth_percent_of_frequency": 6.5, "cubic_forces_at_classical_thermal_displacements_percent_of_harmonic": 23, "four_phonon_percent_of_heat_carrying_phonons_scattering": 33, "tunnelling_percent_of_conductivity": 19}, "structure": {"cell": {"a": 8.83, "b": 11.851, "c": 6.151, "beta": 134.28}, "sites": [["Ag", "2a", 0, 0, 0], ["Ag", "2b", 0, 0.7795, 0.5], ["In", "2a", 0, 0.5123, 0], ["Ga", "2b", 0, 0.2735, 0.5], ["Te", "4c", 0.2356, 0.1477, 0.4864], ["Se", "4c", 0.225, 0.3864, 0.9617]], "relaxed_in": "r²SCAN+rVV10", "starting_structure": "a calculated one from the Materials Project"}, "ground_state": {"method": "r²SCAN+rVV10", "program": "dft", "energy_above_hull_meV_per_atom": 24, "magnetic_order": "none"}, "notes_on_the_results": {"notes": ["The direction of the lowest principal value lies along b.", "The conductivity would be 55% higher without four-phonon scattering, and 1% lower in the relaxation-time approximation.", "Our own correction for the longest sound waves, which phono3py's mesh samples poorly, gives 9% of the conductivity.", "Tunnelling isn't calculated again for the mean values without four-phonon scattering, with one isotope of each element and in grains, but is held at 0.11 W/(m K).", "By the fitted force constants, the lowest optical mode at Γ is 16 cm⁻¹, with 60% of its kinetic energy on Ag (33% on Ag2 and 27% on Ag1), 21% on Te and 12% on Se; and the lowest mode of the waves that double the cell, at the zone-boundary point q = (1, 0, 0) ≡ (0, 1, 0), is 17 cm⁻¹, with 67% of its kinetic energy on Ag (38% on Ag2 and 29% on Ag1), 21% on Se and 11% on Te. Under 40 cm⁻¹ the fit can be off by tens of cm⁻¹, and can hide a weak instability.", "At 300 K its phonons are strongly damped. Heat then also shifts their frequencies, which is left out, and can change the value by a third or more.", "A separate calculation of its harmonic spectrum, by frozen waves, found no imaginary mode at its own wavevectors."]}, "run_times": {"this_property": ["Drawing of randomly displaced supercells: 2 s on 4 vCPUs (AMD EPYC).", "r²SCAN+rVV10 single point, 162 runs: from 10 s (32 atoms, 2×2×2 k-mesh) to 74 s (40 atoms, 16 k-points) on 16 vCPUs, summing to 48 min.", "r²SCAN+rVV10 single point, 20 runs (24 atoms, 9 k-points): 25 to 36 s each on 4 vCPUs (AMD EPYC), summing to 9.9 min.", "r²SCAN DFPT permittivity and Born charges with their ground state (8 atoms, 180 k-points, further k-points of its own for the field's response): 3.7 min on 16 vCPUs (AMD EPYC).", "phono3py and FourPhonon, phonon Boltzmann transport with three-phonon scattering and randomly sampled four-phonon processes, after a fit of force constants to given forces (8 atoms, 1,386 three-phonon q-points): 5.5 min on 16 vCPUs (AMD EPYC).", "Together these used 16 vCPU-hours."]}}